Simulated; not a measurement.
{"formula": "Gd3Ni6Si2", "space_group": "Im-3m", "property": "magnetic ground state among collinear orders", "method": {"name": "r²SCAN", "program": "dft", "known_error": "On compounds whose moments are Gd's in our tests, it told rightly whether a magnet has a net moment or is an antiferromagnet in 74 of 88, and gave a net moment to 14 of the 68 antiferromagnets. Its competing phases and elements may have used any of our builds. Put on one zero, their energies agreed within 0.13 meV per atom in nine of ten, but about one magnetic run in fifty ended in another state."}, "notes": ["The moments are spins alone, and a site's is that within a sphere whose radius is about 0.4 of its atom's shortest bond.", "r²SCAN can choose the wrong magnetic order in a metal."], "caution": "Some of these results are doubtful; see the notes after them.", "structure": {"cell": {"a": 8.763}, "sites": [["Gd", "12e", 0.2865, 0, 0], ["Ni", "24h", 0, 0.3299, 0.3299], ["Si", "8c", 0.25, 0.25, 0.25]], "relaxed_in": "r²SCAN", "starting_structure": "a calculated one from the Materials Project"}, "values": {"magnetic_order": "antiferromagnetic", "kind_of_order_is_decided_in_this_method": true, "net_moment_μB_per_formula_unit": 0.0, "site_moments_μB": {"Gd": [7.07, -7.07], "Si": [0.02, -0.02]}, "list_of_orders": [{"order": "the ground state's order (spins opposed in half of the Gd–Gd pairs at 3.55 Å, all at 3.74 Å, half at 5.12 Å and none at 6.23 Å)", "energy_meV_per_magnetic_atom": -12.9}, {"order": "spins opposed in half of the Gd–Gd pairs at 3.55 Å, all at 3.74 Å, half at 5.12 Å and all at 6.23 Å", "energy_meV_per_magnetic_atom": -11.3}, {"order": "spins opposed in half of the Gd–Gd pairs at 3.55 Å, none at 3.74 Å, 1/3 at 5.12 Å and half at 6.23 Å", "energy_meV_per_magnetic_atom": -10.4}, {"order": "spins opposed in half of the Gd–Gd pairs at 3.55 Å, 2/3 at 3.74 Å, half at 5.12 Å and 2/3 at 6.23 Å", "energy_meV_per_magnetic_atom": -7.0}, {"order": "parallel spins", "energy_meV_per_magnetic_atom": 0}]}, "ground_state": {"method": "r²SCAN", "program": "dft", "energy_above_hull_meV_per_atom": 0}, "notes_on_the_results": {"notes": ["By their coarse meshes of k-points, the list's energies can be several meV off.", "Spins are opposed in half of the Gd–Gd pairs at 3.55 Å and in all at 3.74 Å. The spins form alternating (111) layers, 2.5 Å apart.", "This is the lowest state found from 12 collinear starts. The list's distances and energies, per Gd, are from rougher runs with fewer k-points, on the structure relaxed from parallel spins. With the two compared states relaxed and with the full k-points, this state lies 12.8 meV per Gd below parallel spins. The list leaves out further states, from −5.8 up."]}}